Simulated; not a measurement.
{"formula": "Cs3Rb2NaBr6", "space_group": "C2/m", "property": "effective masses", "method": {"name": "r²SCAN+rVV10 without spin–orbit coupling or phonons, as the bare bands' conductivity masses, averaged over each edge's carriers at 300 K", "program": "The DFT code and BoltzTraP2 26.3.1", "known_error": "We have no test on bands as narrow as its holes', whose masses depend strongly on the functional, and whose real carriers often hop as small polarons, while in our tests the electrons' masses of 12 semiconductors were 8% off HSE06's."}, "notes": ["A carrier's mass is the harmonic mean over directions.", "The distance to the next band is the least at one k-point, among the states within 0.1 eV of the edge.", "The remaining notes are on the crystal's structure and ground state.", "The gap of a halide in r²SCAN+rVV10 is typically 25 to 35% too narrow, by our tests."], "values": {"electron_mass_mₑ": 0.39, "electron_masses_by_direction_mₑ": {"at 3° from the normal to the bc plane": 0.38, "across that direction": 0.39}, "electron_density_of_states_mass_mₑ": 0.38, "effective_density_of_conduction_states_at_300_K_per_cm3": 5.9e+18, "conduction_bottom_at": "Γ", "distance_to_the_next_conduction_band_eV": 1.41, "hole_mass_mₑ": 4.2, "hole_masses_by_direction_mₑ": {"at 13° from [101]": 3.9, "at 13° from [10−1]": 4.3, "along b": 4.4}, "hole_density_of_states_mass_mₑ": 5.8, "effective_density_of_valence_states_at_300_K_per_cm3": 3.5e+20, "valence_top_at": "Γ", "distance_to_the_next_valence_band_eV": 0.0}, "structure": {"cell": {"a": 8.39, "b": 14.461, "c": 8.504, "beta": 109.2}, "sites": [["Cs", "2a", 0, 0, 0], ["Cs", "4g", 0, 0.3252, 0], ["Rb", "4h", 0, 0.1645, 0.5], ["Na", "2d", 0, 0.5, 0.5], ["Br", "4i", 0.2663, 0, 0.7285], ["Br", "8j", 0.226, 0.3456, 0.7173]], "relaxed_in": "r²SCAN+rVV10", "starting_structure": "a calculated one from the Alexandria database"}, "ground_state": {"method": "r²SCAN+rVV10", "program": "dft", "energy_above_hull_meV_per_atom": 49, "magnetic_order": "none"}, "run_times": {"this_property": ["r²SCAN+rVV10 single point with band energies, 5 runs (12 atoms, 3×3×3 k-mesh): from 8 s (bands at 39 k-points) to 21 s (bands at 320 k-points) on 16 vCPUs, summing to 71 s.", "BoltzTraP2, band interpolation and Boltzmann transport (12 atoms, 14 bands, 432 irreducible k-points): 7 s on 4 vCPUs (AMD EPYC).", "Together these used 19 vCPU-minutes."]}}